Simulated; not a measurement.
{"formula": "Sr6Fe(CN2)2N3", "space_group": "P2_12_12", "property": "altermagnetism and spin splitting", "method": {"name": "r²SCAN", "program": "dft", "known_error": "Its classing of a given order agreed with a second analysis for all 137 antiferromagnets in our tests, so it is as sure as the calculated order and structure."}, "notes": ["These values belong to the calculated collinear order, which may well not be the real one, and another order would have others.", "The remaining notes are on the crystal's structure and ground state.", "r²SCAN can choose the wrong magnetic order, or give one to a crystal that really has none."], "caution": "The crystal's structure or ground state is in some doubt; see the notes after the results.", "structure": {"cell": {"a": 9.91, "b": 14.722, "c": 3.851}, "sites": [["Sr", "4c", 0.0712, 0.3903, 0.4457], ["Sr", "4c", 0.099, 0.8333, 0.9858], ["Sr", "4c", 0.244, 0.5572, 0.9459], ["Fe", "2a", 0, 0, 0.5181], ["C", "4c", 0.2266, 0.2195, 0.6794], ["N", "2b", 0, 0.5, 0.9384], ["N", "4c", 0.1333, 0.2484, 0.8591], ["N", "4c", 0.1681, 0.9448, 0.5221], ["N", "4c", 0.1712, 0.6922, 0.4713]], "relaxed_in": "r²SCAN", "starting_structure": "a measured one from the Crystallography Open Database"}, "values": {"is_altermagnet": false, "largest_spin_moment_within_a_sphere_μB": 2.45, "best_other_order_less_best_altermagnet_meV_per_magnetic_atom": -48}, "ground_state": {"method": "r²SCAN", "program": "dft", "energy_above_hull_meV_per_atom": 0, "magnetic_order": "antiferromagnetic", "kind_of_order_is_decided_in_this_method": false}, "notes_on_the_results": {"notes": ["In the calculated order, spins are parallel out to 7.70 Å, and opposed in half of the Fe–Fe pairs at 8.87 Å and in half at 9.62 Å. The real crystal's pattern can be another.", "It isn't an altermagnet, since a translation takes one spin's atoms to the other's, which makes the two spins' bands the same at every k-point. Of the orders that were searched, the best altermagnet lies 48 meV per Fe higher. That compares the best order of each sort on the structure and k-points of the search's rougher runs, and so leaves out what each gains by relaxing. The two oppose about the same shares of the near pairs of spins, so a list of orders by those shares may show them as one.", "The remaining notes are on the crystal's structure and ground state.", "Without a U, the gap in r²SCAN of a compound with moments on an open d shell can be several times too narrow."]}}